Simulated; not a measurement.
{"title": "HF turning OH into H₂O, on GaN(10-10), with one OH on each top Ga and one H on each top N", "sort": "an anion's removal by an acid", "process": "chemical etching, by neutral molecules or atoms in a vacuum, with no ions, light or solvent", "equation": "*Ga + *OH + HF(g) → *Ga–F + H₂O(g)", "notation": "A star marks an atom that is bound to the rest of the solid, a dot a dangling bond, and (g) one molecule or atom in the gas.", "surface": "GaN(10-10), with one OH on each top Ga and one H on each top N.", "molecules": ["HF, hydrogen fluoride"], "series": [{"series": "A molecule parts over two of the surface's atoms (the proton's relay: none; the surface: GaN(10-10), with one OH on each top Ga and one H on each top N; the atoms to which its halves are drawn: Ga and OH)", "what_changes": "the etchant", "here": "HF"}, {"series": "A molecule parts over two of the surface's atoms (the etchant: HF; the surface: GaN(10-10), with one OH on each top Ga and one H on each top N; the atoms to which its halves are drawn: Ga and OH)", "what_changes": "the proton's relay", "here": "none"}, {"series": "A molecule parts over two of the surface's atoms (the etchant: HF; the proton's relay: none; the atoms to which its halves are drawn: a cation and OH)", "what_changes": "the surface and its site", "here": "GaN(10-10), with one OH on each top Ga and one H on each top N; Ga and OH"}], "method": {"slab": "The slab was cut from the bulk crystal, with 4 bilayers and the same ending on its back. That and the lowest 2 bilayers are held. The best arrangements from annealing with the learned potential PET-MAD-S were at most 0.01 eV lower in DFT. For this record DFT relaxed all but the 66 held atoms of the slab's 132 (Ga₄₈N₄₈H₂₄O₁₂), in a periodic cell of 10.85 by 10.35 Å at 118° (0.99 nm²) that is 27.5 Å high. The cell's sides and the held atoms' places were set beforehand, with our DFT code, another plane-wave PAW code.", "dft": "Plane-wave PAW DFT in VASP 6.6.1, with a cutoff of 500 eV, the Γ point alone, Gaussian smearing of 0.01 eV and a dipole correction. Each gas is one molecule in a box, at the same cutoff. The PAW datasets are VASP's F_GW_new, Ga_d, H_GW, N_GW_new and O_GW_new, whose projectors are applied in real space on slabs. Structures were converged on r²SCAN+rVV10's own forces, to 0.03 eV/Å unless a doubt says otherwise, by our optimiser, in which a learned potential only chooses the next point. Each energy is then a single point from a fresh start, with its total moment held at a whole number. Where a closed shell on a slab had orbitals that polarise easily, or a narrow gap, a start with opposed moments was tried too, and a triplet if that won, if the gap was narrow or, in r²SCAN+rVV10, if one atom had filled and empty levels close together. A molecule with a small gap was tried at other total moments. Other methods began from r²SCAN+rVV10's moments, and on a slab kept an open shell's total. The lowest state is given, and that search can miss a lower one. The values in HSE06-D3(BJ), rev-vdW-DF2 and RPBE are such single points on r²SCAN+rVV10's structures, and not those methods' own minima or saddles. RPBE has no dispersion term, so can put a state that dispersion binds, as it does a large adsorbed molecule, far too high. Short launches in RPBE start each run, seed its spins, and print the charges of r²SCAN+rVV10's orbitals, which they then hold still. Their energies and forces, of which VASP can warn, aren't used. HSE06's exact exchange is on VASP's coarser grid (PRECFOCK = Fast), which by an estimate puts about 1% of such cases off by 0.02 to 0.05 eV, or over 10% of a small value.", "search": "Paths were searched with the potential PET-MAD (PET-MAD-S 1.6, learned from r²SCAN without spin), with D3(BJ) added. From 3 choices of reacting atoms it relaxed 153 poses with the bonds half made, tried to climb from 3 of them to saddles, and drove the bonds from 16 other starts, and found 12 paths, repeats included. The choices were of these sorts: over two bonded atoms; over two atoms that aren't bonded. 5 of the lowest paths were then tried in DFT. The record gives one that runs downhill from the gas if there is one, and otherwise the lowest, preferring those without side reactions. Each saddle has a negative curvature in DFT, and was followed down on both sides. A lower path, or another reaction altogether, may exist. Any barrier between the gas and the path's start wasn't searched for in DFT. Beside those counts, a second search from 23 new starts, with another learned potential, offered DFT two further paths. The lowest product was also sought by a second search, from new starts.", "zero_point_terms": "They are harmonic, from the vibrations of 15 atoms at and around the reacting bonds, with all the others held. DFT's are from central differences of 0.03 Å, which soften the turning of an X–H, so that a free H₂'s or HF's reads up to about 200i cm⁻¹. "}, "known_errors": ["This sort of step hasn't been checked against measurements. Where 17 saddles from the same search were set against experiments, mostly for small molecules on silicon and metals, r²SCAN+rVV10's energy from the gas was off by 0.38 eV on average (70% of their mean size), and too low in 16. These checks, and any counts of repeated searches, are from calculations in our DFT code, another code. The quickest 26 of 28 steps that were searched afresh in both codes had the same sort of outcome, though in one a search found only a part of the path. Their r²SCAN+rVV10 barriers and other energies differed by a mean 0.018 eV (under 2%), and by at most 0.05 eV but for two reaction energies (0.13 and 0.28 eV), whose searches probably found different products. The other 2 weren't compared.", "In a random 44 steps with a whole barrier, a harder search from another seed moved that by a mean 0.04 eV (3%), and lowered no highest saddle by over 0.05 eV, but in two it found only a barrier 0.3 or 0.5 eV (5 or 48%) higher. Of eight with a partial or stray path, it lowered one by 1.05 eV (75% of those barriers' mean). Of 11 with no barrier, it gave a saddle in one. ", "Energies are electronic ones, extrapolated to no smearing, with no zero-point, thermal or entropy terms and no spin–orbit coupling. They hold for this slab and coverage, and the slab's size wasn't varied for this case."], "reacting_bonds": {"mechanism_searched": "The molecule's F goes to Ga. Its H goes to OH, which leaves as H₂O.", "site_and_mechanism": "over two atoms that aren't bonded", "bonds_to_form": ["Ga85–F133", "O101–H134"], "bonds_to_break": ["F133–H134"], "bonds_free_to_break_or_stay": ["O101–Ga87"]}, "outcome": "One saddle was found on the path. The step's largest rise is from the path's start to the products apart.", "values": [{"quantity": "barrier", "definition": "The energy of the saddle less that of the path's start.", "eV": {"r²SCAN+rVV10": 0.17, "HSE06-D3(BJ)": 0.27, "rev-vdW-DF2": 0.22, "RPBE": 0.4}, "agreement": "The slab's 3 methods with dispersion span 0.10 eV, or 59% of r²SCAN+rVV10's value.", "zero_point_term_to_add_eV": {"r²SCAN+rVV10": -0.02}}, {"quantity": "saddle's energy from the gas", "definition": "The energy of the saddle less that of the reactants apart. It's negative where the saddle lies below the gas's level.", "eV": {"r²SCAN+rVV10": -0.7, "HSE06-D3(BJ)": -0.51, "rev-vdW-DF2": -0.57, "RPBE": -0.05}, "agreement": "The slab's 3 methods with dispersion agree on the sign, and span 0.19 eV, or 27% of r²SCAN+rVV10's value. RPBE, without dispersion, has the same sign as r²SCAN+rVV10.", "zero_point_term_to_add_eV": {"r²SCAN+rVV10": 0.08}}, {"quantity": "reverse barrier", "definition": "The energy of the saddle less that of the path's end.", "eV": {"r²SCAN+rVV10": 0.17, "HSE06-D3(BJ)": 0.11, "rev-vdW-DF2": 0.1, "RPBE": 0.07}, "agreement": "The slab's 3 methods with dispersion span 0.07 eV, or 41% of r²SCAN+rVV10's value.", "zero_point_term_to_add_eV": {"r²SCAN+rVV10": -0.04}}, {"quantity": "largest rise", "definition": "Each method's own largest rise from one state to a later one, between the reactants and the products, among the states that it calculated. In r²SCAN+rVV10 it's from the path's start to the products apart.", "eV": {"r²SCAN+rVV10": 0.62, "HSE06-D3(BJ)": 0.58, "rev-vdW-DF2": 0.57, "RPBE": 0.4}, "agreement": "The slab's 3 methods with dispersion span 0.05 eV, or 8% of r²SCAN+rVV10's value.", "zero_point_term_to_add_eV": {"r²SCAN+rVV10": -0.1}}, {"quantity": "adsorption energy", "definition": "The energy of the path's start less that of the reactants apart. It's negative where the gas binds, before it reacts. Only places near the reacting sites were searched.", "eV": {"r²SCAN+rVV10": -0.87, "HSE06-D3(BJ)": -0.78, "rev-vdW-DF2": -0.79, "RPBE": -0.45}, "agreement": "The slab's 3 methods with dispersion agree on the sign, and span 0.09 eV, or 10% of r²SCAN+rVV10's value. RPBE, without dispersion, has the same sign as r²SCAN+rVV10.", "zero_point_term_to_add_eV": {"r²SCAN+rVV10": 0.1}}, {"quantity": "reaction energy", "definition": "The energy of the products apart less that of the reactants apart. It's negative where the step releases energy. The surface after was relaxed from this path's end, and may not be in its lowest form.", "eV": {"r²SCAN+rVV10": -0.25, "HSE06-D3(BJ)": -0.2, "rev-vdW-DF2": -0.22, "RPBE": -0.31}, "agreement": "The slab's 3 methods with dispersion agree on the sign, and span 0.05 eV, or 20% of r²SCAN+rVV10's value. RPBE, without dispersion, has the same sign as r²SCAN+rVV10.", "zero_point_term_to_add_eV": {"r²SCAN+rVV10": 0.0}}, {"quantity": "reaction energy before anything leaves", "definition": "The energy of the path's end less that of the reactants apart.", "eV": {"r²SCAN+rVV10": -0.87, "HSE06-D3(BJ)": -0.63, "rev-vdW-DF2": -0.67, "RPBE": -0.12}, "agreement": "The slab's 3 methods with dispersion agree on the sign, and span 0.24 eV, or 28% of r²SCAN+rVV10's value. RPBE, without dispersion, has the same sign as r²SCAN+rVV10.", "zero_point_term_to_add_eV": {"r²SCAN+rVV10": 0.12}}, {"quantity": "desorption energy of what leaves", "definition": "The energy of the products apart less that of the path's end. It includes the surface's relaxation afterwards, and no barrier to it was searched for.", "eV": {"r²SCAN+rVV10": 0.62, "HSE06-D3(BJ)": 0.42, "rev-vdW-DF2": 0.45, "RPBE": -0.19}, "agreement": "The slab's 3 methods with dispersion agree on the sign, and span 0.20 eV, or 32% of r²SCAN+rVV10's value. RPBE, without dispersion, has the opposite sign to r²SCAN+rVV10.", "zero_point_term_to_add_eV": {"r²SCAN+rVV10": -0.12}}], "rate_constants": {"about": "log₁₀ of rates in s⁻¹ over one saddle at one site, by harmonic transition-state theory. Each takes its method's energies, and r²SCAN+rVV10's quantum vibrations of the atoms that the zero-point terms cover, with those under 50 cm⁻¹ raised to that. The spread is that of the methods with dispersion. It isn't the whole error, since tunnelling, other paths, anharmonic motion and the other atoms' entropy are left out. None is given where a barrier is too low for the theory, or from a molecule that the method binds by under 3kT. They haven't been checked against measurements, and aren't rates of growth or etching.", "tables": [{"of": "From the gas over the saddle. It's for a free site and an ideal gas at 1 Torr, and holds while adsorbed molecules mostly desorb again. None is given where they would mostly fill the site. The products lie above this saddle, so the whole step can be far slower.", "rates": [{"celsius": 600, "log10_per_second": {"r²SCAN+rVV10": null, "HSE06-D3(BJ)": 4.6, "rev-vdW-DF2": 4.9, "RPBE": 1.9}}]}, {"of": "From the path's start over the saddle. The molecule can desorb instead, so this doesn't rank gases by how readily they react. The products lie above this saddle, so the whole step can be far slower.", "rates": [{"celsius": 25, "log10_per_second": {"r²SCAN+rVV10": 9.6, "HSE06-D3(BJ)": 7.9, "rev-vdW-DF2": 8.7, "RPBE": 5.6}, "spread_in_decades": 1.7}, {"celsius": 250, "log10_per_second": {"r²SCAN+rVV10": 10.7, "HSE06-D3(BJ)": 9.7, "rev-vdW-DF2": 10.2, "RPBE": 8.4}, "spread_in_decades": 1.0}, {"celsius": 600, "log10_per_second": {"r²SCAN+rVV10": 11.3, "HSE06-D3(BJ)": 10.7, "rev-vdW-DF2": 11.0, "RPBE": 9.9}, "spread_in_decades": 0.6}]}, {"of": "Backwards from the path's end over the saddle. The molecule can desorb instead, so this doesn't rank gases by how readily they react.", "rates": [{"celsius": 25, "log10_per_second": {"r²SCAN+rVV10": 10.4, "HSE06-D3(BJ)": 11.4, "rev-vdW-DF2": 11.6, "RPBE": null}, "spread_in_decades": 1.2}, {"celsius": 250, "log10_per_second": {"r²SCAN+rVV10": 11.4, "HSE06-D3(BJ)": 11.9, "rev-vdW-DF2": 12.0, "RPBE": null}, "spread_in_decades": 0.6}, {"celsius": 600, "log10_per_second": {"r²SCAN+rVV10": 11.9, "HSE06-D3(BJ)": 12.2, "rev-vdW-DF2": 12.2, "RPBE": null}, "spread_in_decades": 0.3}]}]}, "states": {"about": "All of these are r²SCAN+rVV10's, unless a key names another method. An atom's number is its place in the cell, and a bonded neighbour is any atom within about 1.3 times the sum of the covalent radii, which at a saddle can be a mere contact. Energies count from the surface before the step, with any arriving gas far away. An imaginary wavenumber is from DFT's curvature along a direction that the optimiser's model gave, so its size is roughly a lower limit. Stiff vibrations are the harmonic ones above 1300 cm⁻¹, of the atoms around the reacting bonds alone. A slab's gap and edges are those of the whole thin slab at its k-points, surface states and underside included, so they aren't the material's own. Where a molecule has no bound empty level, its LUMO is a state of its box. The dipole is the whole cell's, and is positive where its positive end is on top. Bader's charges are from VASP's smooth valence density, in basins that critic2 found, and in tests lay up to 0.23 e from those of our DFT code (about 6% of Si's, and 10% of H's). ", "in_order": [{"state": "the surface before the step", "is": "a minimum", "lengths_Å": {"O101–Ga87": 1.83}, "stiff_vibrations_per_cm": [3345, 3348, 3713, 3718], "bonded_neighbours_Å": {"Ga85": "O97 1.83, N79 1.94, N81 1.95, N91 1.95", "Ga87": "O101 1.83, N81 1.94, N83 1.95, N93 1.95", "O101": "H102 0.97, Ga87 1.83"}, "bader_charges_e": {"Ga85": 1.7, "Ga87": 1.7, "O101": -1.31}, "gap_eV": {"r²SCAN+rVV10": 2.88, "HSE06-D3(BJ)": 3.84}, "band_edges_from_the_vacuum_eV": {"r²SCAN+rVV10": {"highest_filled": -6.52, "lowest_empty": -3.64}, "HSE06-D3(BJ)": {"highest_filled": -7.14, "lowest_empty": -3.3}}, "dipole_e_Å": -0.02}, {"state": "the arriving gas", "is": "a molecule of HF", "lengths_Å": {"F133–H134": 0.92}, "stiff_vibrations_per_cm": [4055], "bonded_neighbours_Å": {"F133": "H134 0.92", "H134": "F133 0.92"}, "bader_charges_e": {"F133": -0.77, "H134": 0.77}, "homo_lumo_gap_eV": {"r²SCAN+rVV10": 9.72, "HSE06-D3(BJ)": 10.73}}, {"state": "the path's start", "is": "a minimum", "energy_eV": -0.87, "lengths_Å": {"Ga85–F133": 3.27, "O101–H134": 1.42, "F133–H134": 1.01, "O101–Ga87": 1.86}, "stiff_vibrations_per_cm": [2442, 3343, 3347, 3497, 3654], "bonded_neighbours_Å": {"Ga85": "O97 1.83, N91 1.95, N79 1.95, N81 1.96", "Ga87": "O101 1.86, N83 1.93, N81 1.94, N93 1.94", "O101": "H102 0.98, Ga87 1.86", "F133": "H134 1.01", "H134": "F133 1.01"}, "bader_charges_e": {"Ga85": 1.7, "Ga87": 1.7, "O101": -1.31, "F133": -0.82, "H134": 0.74, "sum over the atoms from the gas": -0.08}, "gap_eV": {"r²SCAN+rVV10": 2.89, "HSE06-D3(BJ)": 3.84}, "dipole_e_Å": -0.17}, {"state": "the saddle", "is": "a saddle", "energy_eV": -0.7, "lengths_Å": {"Ga85–F133": 2.53, "O101–H134": 1.06, "F133–H134": 1.35, "O101–Ga87": 1.95}, "angles_deg": {"H134–F133–Ga85": 122, "F133–H134–O101": 146, "Ga87–O101–H134": 89}, "stiff_vibrations_per_cm": [1378, 2283, 3175, 3357, 3361, 3714], "bonded_neighbours_Å": {"Ga85": "O97 1.84, N91 1.95, N81 1.97, N79 1.99", "Ga87": "N81 1.92, N93 1.93, N83 1.95, O101 1.95", "O101": "H102 1.00, H134 1.06, Ga87 1.95", "F133": "none", "H134": "O101 1.06"}, "bader_charges_e": {"Ga85": 1.74, "Ga87": 1.72, "O101": -1.34, "F133": -0.81, "H134": 0.7}, "gap_eV": {"r²SCAN+rVV10": 2.88, "HSE06-D3(BJ)": 3.84}, "dipole_e_Å": 0.02}, {"state": "the path's end", "is": "a minimum", "energy_eV": -0.87, "lengths_Å": {"Ga85–F133": 2.35, "O101–H134": 0.97, "F133–H134": 2.0, "O101–Ga87": 2.07}, "stiff_vibrations_per_cm": [1595, 2643, 3342, 3367, 3726, 3776], "bonded_neighbours_Å": {"Ga85": "O97 1.85, N91 1.96, N81 1.97, N79 2.00, F133 2.35", "Ga87": "N93 1.94, N81 1.95, N83 2.02, F133 1.98, O101 2.07", "O101": "H134 0.97, H102 1.02, Ga87 2.07", "F133": "Ga87 1.98, Ga85 2.35", "H134": "O101 0.97"}, "bader_charges_e": {"Ga85": 1.75, "Ga87": 1.79, "O101": -1.34, "F133": -0.81, "H134": 0.67}, "gap_eV": {"r²SCAN+rVV10": 2.87, "HSE06-D3(BJ)": 3.82}, "dipole_e_Å": 0.25, "other_bonds_since_the_reactants": "Ga87–F133 formed"}, {"state": "the surface after the step", "is": "a minimum", "lengths_Å": {"Ga85–F133": 3.43}, "stiff_vibrations_per_cm": [3342, 3345, 3749], "bonded_neighbours_Å": {"Ga85": "O97 1.83, N79 1.94, N91 1.95, N81 1.95", "Ga87": "F133 1.80, N83 1.93, N81 1.93, N93 1.93", "F133": "Ga87 1.80"}, "bader_charges_e": {"Ga85": 1.7, "Ga87": 1.74, "F133": -0.76}, "gap_eV": {"r²SCAN+rVV10": 2.88, "HSE06-D3(BJ)": 3.84}, "band_edges_from_the_vacuum_eV": {"r²SCAN+rVV10": {"highest_filled": -6.79, "lowest_empty": -3.91}, "HSE06-D3(BJ)": {"highest_filled": -7.41, "lowest_empty": -3.57}}, "dipole_e_Å": -0.16, "other_bonds_since_the_reactants": "Ga87–F133 formed"}, {"state": "the leaving gas", "is": "a molecule of H₂O", "lengths_Å": {"O101–H134": 0.96}, "stiff_vibrations_per_cm": [1633, 3778, 3882], "bonded_neighbours_Å": {"O101": "H134 0.96, H102 0.96", "H134": "O101 0.96"}, "bader_charges_e": {"O101": -1.22, "H134": 0.6}, "homo_lumo_gap_eV": {"r²SCAN+rVV10": 7.2, "HSE06-D3(BJ)": 7.95}}]}, "structures": {"about": "Positions in Å of the reacting groups and the atoms that hold them, with the vacuum along +z. The minima and saddles are r²SCAN+rVV10's. The slab is periodic in its plane, so two bonded atoms may be printed a cell apart.", "the path's start": "N79 -3.41 6.26 16.41; N81 -0.61 7.77 16.46; N83 2.19 9.29 16.41; Ga85 -2.32 7.54 17.40; Ga87 0.51 9.09 17.34; N91 -3.23 9.26 17.32; N93 -0.44 10.78 17.30; O97 -2.22 6.74 19.03; O101 0.93 8.58 19.07; H102 1.76 9.02 19.36; F133 -1.21 9.11 20.03; H134 -0.25 8.90 19.77", "the saddle": "N79 -3.39 6.28 16.42; N81 -0.60 7.77 16.48; N83 2.18 9.30 16.41; Ga85 -2.29 7.56 17.47; Ga87 0.48 9.10 17.34; N91 -3.23 9.26 17.32; N93 -0.41 10.81 17.29; O97 -2.31 6.58 19.03; O101 1.18 8.57 19.07; H102 1.95 9.13 19.37; F133 -1.10 8.91 19.24; H134 0.22 8.75 19.50", "the path's end": "N79 -3.39 6.29 16.42; N81 -0.59 7.76 16.46; N83 2.14 9.30 16.47; Ga85 -2.27 7.56 17.47; Ga87 0.41 9.08 17.49; N91 -3.22 9.26 17.32; N93 -0.41 10.83 17.30; O97 -2.37 6.56 19.03; O101 1.56 8.64 19.15; H102 2.40 9.20 19.34; F133 -0.88 8.75 18.95; H134 0.91 8.73 19.86"}, "run_times": ["search for the step's paths with the learned potential PET-MAD and D3(BJ) (134 atoms): 3,097 s on 16 vCPUs (AMD EPYC).", "starts for a second search with the learned potential PET-MAD and D3(BJ) (134 atoms): 240 s on 8 vCPUs (AMD EPYC).", "searches for saddles and their ends with a learned potential, and not DFT (134 atoms): 28 s on one shared H100.", "single points on a second search's paths with the learned potential PET-MAD and D3(BJ) (134 atoms): 142 s on 4 vCPUs (AMD EPYC).", "r²SCAN+rVV10 relaxation in VASP, with the learned potential PET-MAD choosing the steps (132 atoms): 1,681 s on 16 vCPUs (AMD EPYC).", "r²SCAN+rVV10 single point in VASP, after a rough start in RPBE, 11 runs (131 to 134 atoms): 318 to 667 s each on 32 vCPUs (AMD EPYC, Intel Xeon).", "r²SCAN+rVV10 relaxation of a molecule in VASP, with the learned potential PET-MAD choosing the steps, 2 runs (2 to 3 atoms): 112 to 126 s each on 8 vCPUs (AMD EPYC, Intel Xeon).", "r²SCAN+rVV10 single point of a molecule in VASP, after a rough start in RPBE, 2 runs (2 to 3 atoms): 94 to 122 s each on 8 vCPUs (AMD EPYC, Intel Xeon).", "r²SCAN+rVV10 search for saddles and their ends in VASP, with the learned potential PET-MAD choosing the steps (134 atoms): 5,695 s on 32 vCPUs (AMD EPYC).", "r²SCAN+rVV10 relaxation in VASP, with the learned potential PET-MAD choosing the steps, 7 runs (131 to 134 atoms): 468 to 1,040 s each on 32 vCPUs (AMD EPYC, Intel Xeon).", "search for the lowest product with the learned potential PET-MAD and D3(BJ) (134 atoms): 276 s on 16 vCPUs (AMD EPYC).", "first guesses at the step's saddles with the learned potential PET-MAD and D3(BJ) (134 atoms): 375 s on 16 vCPUs (AMD EPYC).", "relaxations with a learned potential, and not DFT (131 atoms): 18 s on one shared H100.", "relaxations with the learned potential PET-MAD and D3(BJ) (131 atoms): 61 s on 8 vCPUs (AMD EPYC).", "rev-vdW-DF2 single point in VASP, after a rough start in RPBE, 6 runs (131 to 134 atoms): 296 to 490 s each on 16 vCPUs (AMD EPYC, Intel Xeon).", "RPBE single point in VASP, after a rough start in RPBE, 6 runs (131 to 134 atoms): 270 to 455 s each on 16 vCPUs (AMD EPYC, Intel Xeon).", "HSE06-D3(BJ) single point in VASP, after a rough start in RPBE, 6 runs (131 to 134 atoms): 798 to 1,085 s each on 32 vCPUs (AMD EPYC).", "rev-vdW-DF2 single point of a molecule in VASP, after a rough start in RPBE, 2 runs (2 to 3 atoms): 34 to 60 s each on 8 vCPUs (AMD EPYC).", "RPBE single point of a molecule in VASP, after a rough start in RPBE, 2 runs (2 to 3 atoms): 16 to 20 s each on 8 vCPUs (AMD EPYC, Intel Xeon).", "HSE06-D3(BJ) single point of a molecule in VASP, after a rough start in RPBE, 2 runs (2 to 3 atoms): 24 to 30 s each on 8 vCPUs (AMD EPYC).", "r²SCAN+rVV10 force constants by finite differences in VASP, 5 runs (131 to 134 atoms): 7,842 to 14,051 s each on 32 vCPUs (AMD EPYC).", "r²SCAN+rVV10 force constants by finite differences in VASP, 2 runs (2 to 3 atoms): 263 to 642 s each on 8 vCPUs (AMD EPYC)."]}